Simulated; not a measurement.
{"formula": "Sc2Pd3In2", "space_group": "R-3m", "property": "plasma frequency and Fermi velocity", "method": {"name": "r²SCAN", "program": "The DFT code and BoltzTraP2 26.3.1", "known_error": "In our tests on 28 metals, its plasma frequencies missed the measured ones by 13% in the median and were mostly too high, most of all in the magnets Fe and FeSn, at 1.7 and 2.6 times the measured."}, "notes": ["BoltzTraP2 interpolated the bands from 168 irreducible k-points. The sums over the Fermi surface are at 300 K, without spin–orbit coupling. The plasma frequency is Drude's, unscreened. All electrons are taken to have one mean free path λ, which isn't calculated. Correlations that make electrons heavier are left out."], "structure": {"cell": {"a": 4.664, "c": 21.376}, "sites": [["Sc", "6c", 0, 0, 0.3833], ["Pd", "3a", 0, 0, 0], ["Pd", "6c", 0, 0, 0.256], ["In", "6c", 0, 0, 0.1291]], "relaxed_in": "r²SCAN", "starting_structure": "a calculated one from the Alexandria database"}, "values": {"plasma_frequency_eV": 3.21, "rms_fermi_velocity_1e5_m_per_s": 4.76, "resistivity_times_mean_free_path_1e-16_ohm_m2": 25.3, "lowest_plasma_frequency_eV": 2.8, "highest_plasma_frequency_eV": 3.89, "resistivity_times_mean_free_path_along_best_axis_1e-16_ohm_m2": 18.8, "resistivity_times_mean_free_path_along_worst_axis_1e-16_ohm_m2": 30.7}, "ground_state": {"method": "r²SCAN", "program": "dft", "energy_above_hull_meV_per_atom": 66, "magnetic_order": "none"}, "notes_on_the_results": {"notes": ["The plasma frequency is 2.80 eV in the ab plane and 3.89 along c, with a root mean square of 3.21. On their own k-mesh, these sums have 0.33 states per eV and atom at the Fermi level.", "The resistivity times λ is 30.7 × 10⁻¹⁶ Ω m² in the ab plane and 18.8 along c, with a harmonic mean of 25.3."]}, "run_times": {"this_property": ["r²SCAN single point with band energies, 2 runs (7 atoms, 392 k-points): 12 s (bands at 72 k-points) and 19 s (bands at 168 k-points) on 4 vCPUs (AMD EPYC).", "r²SCAN single point with band energies (7 atoms, 392 k-points, bands at 320 k-points): 15 s on 16 vCPUs (AMD EPYC).", "BoltzTraP2, band interpolation and Boltzmann transport, 2 runs (7 atoms, 5 bands): 4 s (72 irreducible k-points) and 4 s (168 irreducible k-points) on 4 vCPUs (AMD EPYC).", "Together these used 6.6 vCPU-minutes."]}}